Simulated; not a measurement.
{"formula": "TaCo9Al2", "space_group": "P4/mmm", "property": "Bader charges", "method": {"name": "r²SCAN, with Bader's analysis of the density", "program": "our DFT code", "known_error": "In our tests on over 100 crystals, our DFT code's and VASP's mean charges of an element differed by 0.01 e in the median, and by about 0.3 e at most, in perchlorates, where our DFT code's match a calculation with all the electrons."}, "notes": ["Sites are numbered by element in the order of the structure's list, and are given only where an element's atoms differ by 0.05 e or more.", "A Bader charge is not an oxidation state: in a salt it's usually smaller, and in an alloy it also counts how the atoms share the space.", "Our own script averages the atoms' charges, and gives any maximum of the density on a bond between two like atoms of a non-metal or metalloid to those atoms.", "Electrons between the atoms, as in an electride, count as an atom's unless the density has a maximum there.", "The values leave out spin–orbit coupling.", "The remaining notes are on the crystal's structure and ground state.", "r²SCAN puts the magnetic metals Cr, Fe and Co too low in energy beside many of their compounds, so one that has been made can seem unstable, most of all where that element is among its competing phases.", "r²SCAN can give a metal moments that are too large, or that the real one lacks, and can choose the wrong order."], "caution": "The crystal's structure or ground state is in some doubt; see the notes after the results.", "values": {"mean_charges_e": {"Ta": 1.18, "Co": -0.55, "Al": 1.9}, "charges_of_unlike_sites_e": {"Co1": -0.12, "Co2": -0.99, "Co3": -0.02, "Co4": -0.71}, "mean_basin_volumes_Å3": {"Ta": 13.0, "Co": 13.0, "Al": 5.4}}, "structure": {"cell": {"a": 3.998, "c": 8.813}, "sites": [["Ta", "1a", 0, 0, 0], ["Co", "1c", 0.5, 0.5, 0], ["Co", "2e", 0, 0.5, 0.5], ["Co", "2h", 0.5, 0.5, 0.3385], ["Co", "4i", 0, 0.5, 0.1776], ["Al", "2g", 0, 0, 0.34]], "relaxed_in": "r²SCAN", "starting_structure": "a guess, made by putting other elements into another crystal's structure, and relaxing or resizing it with learned potentials"}, "ground_state": {"method": "r²SCAN", "program": "our DFT code", "energy_above_hull_meV_per_atom": 84, "magnetic_order": "ferromagnetic"}, "notes_on_the_results": {"notes": ["The remaining notes are on the crystal's structure and ground state.", "The crystal's relaxation moved far from the starting structure."]}, "run_times": {"this_property": ["Our DFT code, r²SCAN single point with Bader charges (12 atoms, 726 k-points, spin-polarised): 49 s on 16 vCPUs (Intel Xeon)."]}}